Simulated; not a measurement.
{"formula": "Ga4SnSb2Te", "space_group": "I-42m", "property": "vacancy", "of": {"defect": "Te vacancy", "charge": 0}, "method": {"name": "r²SCAN+rVV10 supercell, relaxed in a fixed cell", "program": "dft", "known_error": "In 25 pure metals the vacancy's energy was 0.3 eV from the measured one on average and up to 1.1 eV off, and five vacancies other than O's in compounds with a gap were 0.2 to 1.1 eV too low; no alloy or metallic compound was checked, and of magnetic compounds only two oxides, whose O vacancies were 0.3 and 0.9 eV too high."}, "notes": ["It is in a supercell of 64 atoms that repeats every 12.3 Å.", "In the compound the chemical potential of Te is at most its element's, and wherever it is lower, the vacancy costs less by as much.", "Only the neutral defect was calculated, though in a crystal with a gap a charged one may cost less.", "The values leave out spin–orbit coupling.", "The remaining notes are on the crystal's structure and ground state.", "The ground state's two gaps alone don't show whether spin–orbit coupling has inverted the bands.", "Without spin–orbit coupling, a narrow gap in r²SCAN+rVV10 of a compound of Sb, Te, Hg or Tl can be too wide as well as too narrow.", "With spin–orbit coupling a gap in r²SCAN+rVV10 is usually too narrow, unless the bands are inverted, so it needn't be nearer the real one than the gap without."], "values": {"formation_energy_with_its_atom_put_in_its_element_eV": 3.47, "the_same_with_no_atom_moved_eV": 3.72, "element_as": "trigonal Te (space group P3_121)", "change_of_net_moment_muB": 0.0}, "structure": {"cell": {"a": 6.131, "c": 12.32}, "sites": [["Ga", "8i", 0.2408, 0.2408, 0.1265], ["Sn", "2a", 0, 0, 0], ["Sb", "4d", 0, 0.5, 0.25], ["Te", "2b", 0, 0, 0.5]], "relaxed_in": "r²SCAN+rVV10", "starting_structure": "a calculated one from the Alexandria database"}, "ground_state": {"method": "r²SCAN+rVV10", "program": "dft", "energy_above_hull_meV_per_atom": 21, "magnetic_order": "none"}, "notes_on_the_results": {"notes": ["Relaxing moves the nearest atoms: 4 Ga by 0.33 Å inwards.", "The crystal's gap in r²SCAN+rVV10 is 0.46 eV, and the vacancy leaves no level deep in it, and no free electrons or holes. Its filled levels lie in the valence band or near it, so any electrons that it frees lie that low, which doesn't rule out a deep donor.", "A learned potential (PET-OMat) gave DFT its first guess. It also pushed the atoms around this vacancy to look for other minima, and the lowest that it reached in that way led DFT to a higher form. From the undistorted crystal, DFT reached the same energy. Also relaxed: the same site from a pushed guess, 0.02 eV higher (its largest move is Ga's 3.08 Å and its shortest new contact is Ga–Ga at 2.44 Å)."]}, "run_times": {"this_property": ["The learned potential PET-OMat, relaxations of a supercell with a vacancy (63 atoms, 1 defect position): 39 s on 16 vCPUs (AMD EPYC).", "r²SCAN+rVV10 relaxation in a fixed cell, 4 runs (9 k-points): from 37 s (63 atoms, 5 steps) to 84 s (63 atoms, 8 steps) on 16 vCPUs (AMD EPYC), summing to 3.9 min.", "r²SCAN+rVV10 single point, 9 runs (63 atoms): from 20 s (9 k-points) to 81 s (9 k-points, spin-polarised) on 16 vCPUs (AMD EPYC), summing to 8.3 min.", "r²SCAN+rVV10 single point, 2 runs (8 atoms): 13 s (72 k-points) and 20 s (6×6×6 k-mesh) on 4 vCPUs (AMD EPYC).", "Together these used 3.4 vCPU-hours.", "Its runs, timed or not, include those on the perfect crystal, but not any shared ones behind its element's energy."]}}